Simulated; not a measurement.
{"formula": "Rb3CeU2Se6", "space_group": "C2/m", "property": "magnetic ordering temperature, exchange couplings and magnons", "method": {"name": "r²SCAN linear response, with a classical Monte Carlo", "program": "The DFT code and UppASD 6.0.2", "known_error": "Our tests had too few crystals with such spins to give its error."}, "notes": ["These values belong to the calculated collinear order, which may well not be the real one, and another order would have others.", "Because of the f moments of Ce and U, none of the figures below is given as a value.", "The spins are turned slightly, with all the electrons free to relax, and the energy is mapped on E = −Σ J e·e over pairs of unit vectors, so a positive J favours parallel spins.", "The response is on a k-mesh of 40 points, with 252 empty bands and a smearing of 0.05 eV.", "The Curie–Weiss temperature is much rougher than an ordering temperature, and can have the wrong sign where couplings compete.", "The remaining notes are on the crystal's structure and ground state.", "r²SCAN leaves the 4f electron of trivalent Ce at the Fermi level, which can make an insulator a metal. A partly filled 4f shell has several states in r²SCAN, and a calculation can end in one that is up to 0.1 eV per atom above the lowest.", "A partly filled 5f shell has several states in r²SCAN, and a calculation can end in one that is up to 0.1 eV per atom above the lowest, with another gap and another ranking of the magnetic orders.", "The ground state's moments on uranium are the spins alone, without the orbital moments that spin–orbit coupling brings. The real moments on uranium, and their order, may be quite different, or they may vanish.", "r²SCAN puts the filled 5f levels of uranium too high and the empty ones too low, so the real gap may be much wider than r²SCAN's.", "The ground state's two gaps alone don't show whether spin–orbit coupling has inverted the bands.", "With spin–orbit coupling a gap in r²SCAN+rVV10 is usually too narrow, unless the bands are inverted, so it needn't be nearer the real one than the gap without.", "r²SCAN+rVV10 can choose the wrong magnetic order, or give one to a crystal that really has none."], "caution": "Some of these results are doubtful; see the notes after them.", "values": {"curie_temperature_K": null}, "structure": {"cell": {"a": 7.539, "b": 13.058, "c": 8.293, "beta": 107.65}, "sites": [["Rb", "2a", 0, 0, 0], ["Rb", "4g", 0, 0.3345, 0], ["Ce", "2d", 0, 0.5, 0.5], ["U", "4h", 0, 0.167, 0.5], ["Se", "4i", 0.2311, 0, 0.7024], ["Se", "8j", 0.2358, 0.3319, 0.7031]], "relaxed_in": "r²SCAN+rVV10", "starting_structure": "a calculated one from the Alexandria database"}, "ground_state": {"method": "r²SCAN+rVV10", "program": "dft", "energy_above_hull_meV_per_atom": 0, "magnetic_order": "ferromagnetic", "kind_of_order_is_decided_in_this_method": false}, "notes_on_the_results": {"notes": ["In this calculation it is an insulator, with a gap of 0.34 eV. That is judged on a k-mesh, between whose points so narrow a gap may close. Its spins are Ce 1.10 and U 2.95 μB, with what they induce around them. Spin–orbit coupling is left out, and the functional describes the f moments of Ce and U badly, so what follows may be far from the truth.", "The chief couplings in meV, each with the first atom's number of such neighbours: Ce–U +3.08 (6 at 4.35 Å), +0.23 (6 at 8.71 Å); U–U +7.37 (3 at 4.35 Å).", "All of one atom's couplings add up to: Ce +20.1, U +31.9 meV. The model fades them out between 7 and 14 Å, and each sum is of the faded ones, though the chief couplings are given whole.", "In the model this order is stable against every small turn, so no spiral, canting or other order lies lower.", "In a classical Monte Carlo (UppASD) it orders at 58 K, against 112 K in mean field. In one direction its order has next to no stiffness, since its layers or chains are hardly coupled or since couplings cancel, and a lone layer or chain of such spins never quite orders. So the Monte Carlo's figure is only an estimate: the temperature at which the order spreads across the finite sample that was simulated, or across one of its layers. Whether and where the real crystal orders would depend on its anisotropy and on quantum fluctuations, which are left out. The Curie–Weiss temperature is +106 K for these classical spins.", "Magnons, by UppASD's linear spin-wave theory without anisotropy: their band is 43 meV wide, and the stiffness D of ħω = Dq² is 30 meV Å², the geometric mean of three principal values that run from 1.7 to 130. That is an exchange stiffness A of 0.22 pJ/m.", "In our tests this response put near neighbours' couplings up to about 4 meV too far in favour of the order that it started from. With couplings as weak as these, that can decide whether the order is stable, and raise its temperature and its magnons' energies and speeds.", "With the same couplings, quantum spins that all had one S would have mean-field and Curie–Weiss temperatures (S + 1)/S times as large as these classical ones. But the model's moments differ in size, and if the real spins do too, no such factor holds.", "The remaining notes are on the crystal's structure and ground state.", "The magnetic order is undecided, since an order that lay near or below parallel spins in rougher runs has no final run on this structure."]}, "run_times": {"this_property": ["r²SCAN single point (24 atoms, 24 k-points, spin-polarised, light settings): 32 s on 16 vCPUs (AMD EPYC).", "r²SCAN single point with exchange couplings (24 atoms, 40 k-points, spin-polarised): 50 min on 32 vCPUs (Intel Xeon).", "UppASD, classical Heisenberg Monte Carlo temperature scan with the model's ground state and spin waves (6 spins and 270 couplings per cell, supercells of some thousands of spins): 49 s on 16 vCPUs (Intel Xeon).", "Together these used 27 vCPU-hours."]}}